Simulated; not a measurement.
{"formula": "Ba3V4O13", "space_group": "C2/c", "property": "the electronic and static permittivities, Born charges and optical vibrations at Γ", "method": {"name": "the dielectric response, starting from the crystal as relaxed in PBE", "program": "our DFT code", "run_in": "PBE", "as_run": ["Our DFT code calculated the response to a field and the vibrations at Γ by perturbation theory in PBE, for the relaxed crystal."], "by_quantity": ["birefringence: PBE, of the electrons alone, at long wavelengths; in size", "refractive index: PBE, of the electrons alone, at long wavelengths"], "in_general": "Perturbation theory gives the electronic permittivity and, except in most magnets, the Born charges. Where it can't take the ground state's functional, another stands in. Harmonic vibrations give the ions' part. Against measurements, r²SCAN's electronic permittivity was typically 5% off (HSE06's 2%), at worst 31% high or 66% low, and the top frequency 3%. Across 120 crystals, r²SCAN's static permittivity was typically 4% off below 20, and 21% above. Our DFT code gives the electrons' response and force constants. A repeat uses VASP. Our own scripts take slopes where runs give only forces or Berry phases, impose symmetry and sum rules, find the modes, and apply Gonze and Lee's formulas."}, "notes": ["Our DFT code calculated the response to a field and the vibrations at Γ by perturbation theory in PBE, for the relaxed crystal."], "structure": {"cell": {"a": 15.933, "b": 9.027, "c": 10.387, "beta": 109.8}, "sites": [["Ba", "4e", 0, 0.0966, 0.25], ["Ba", "8f", 0.2011, 0.1789, 0.6861], ["V", "8f", 0.0881, 0.1945, -0.0073], ["V", "8f", 0.1093, 0.4733, 0.3587], ["O", "4e", 0, 0.4132, 0.25], ["O", "8f", 0.0212, 0.1575, 0.543], ["O", "8f", 0.1037, 0.3933, -0.0212], ["O", "8f", 0.1265, 0.0994, 0.8828], ["O", "8f", 0.1429, 0.1431, 0.1571], ["O", "8f", 0.163, 0.3215, 0.4354], ["O", "8f", 0.1666, 0.4596, 0.7648]], "relaxed_in": "PBE", "starting_structure": "a measured one from the Crystallography Open Database"}, "values": {"electronic_permittivity": 3.43, "static_permittivity": 11.2, "refractive_index": 1.851, "birefringence": 0.055, "lowest_optical_vibration_at_Γ_in_cm⁻¹": 41, "highest_vibration_at_Γ_without_the_longitudinal_shift_in_cm⁻¹": 931, "highest_vibration_at_Γ_with_the_longitudinal_shift_in_cm⁻¹": 949}, "notes_on_the_results": {"notes": ["Electronic permittivity ε∞, with the ions held: 3.52 along b, and from 3.32 to 3.45 in the plane of a and c, with a mean of 3.43. Well below the gap and above the vibrations, the mean gives a refractive index of 1.851, and the birefringence is 0.055.", "Born charges in e, as means over directions, with their range over an element's sites: Ba +2.74 to +3.06, V +3.25 to +3.60, O −2.06 to −1.49.", "Static permittivity, with the ions free and the cell held: 12.2 along b, and from 9.92 to 11.4 in the plane of a and c, with a mean of 11.2. Of the 7.75 that the ions add to the mean, 1.19 comes from the vibration at 101 cm⁻¹ (kinetic energy 54% O, 24% Ba and 22% V), 1.14 from that at 129 cm⁻¹ (47% Ba, 33% O and 20% V) and 0.87 from that at 66 cm⁻¹ (59% Ba, 28% O and 13% V). The lowest vibration that adds 0.1 or more is at 49 cm⁻¹ (43% Ba, 34% O and 23% V), and adds 0.72. The polar vibrations' mean frequency, weighted by what each adds and taken over inverse squares, is 85 cm⁻¹.", "Optical vibrations at Γ, without the longitudinal shift, run from 41 to 931 cm⁻¹, and number 117. The lowest one's kinetic energy is 44% Ba, 37% O and 19% V, and the highest one's 83% O and 17% V. With the field that a long polar wave brings, the highest frequency in any direction is 949 cm⁻¹, and that vibration's kinetic energy is 75% O and 25% V."]}, "run_times": {"this_calculation": ["Our DFT code, PBE DFPT Γ-point phonons, permittivity and Born charges with their ground state (40 atoms, 18 k-points): 21 min on 16 vCPUs (AMD EPYC)."]}}